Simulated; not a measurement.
{"formula": "NiAl3", "space_group": "Pnma", "property": "phonon spectrum", "method": {"name": "harmonic phonons by finite displacements in r²SCAN", "program": "The DFT code for the forces and phonopy 4.13 for the interpolation, with our own scripts for the force constants and sums", "known_error": "In our tests on crystals that r²SCAN makes metals without moments, the entropy at 298 K was typically 2% from the measured one and at worst 13% too low (13 crystals), the highest optical frequency at Γ, without any longitudinal shift, typically 4% and at worst 14% (14), and the zone's boundary wasn't tested."}, "notes": ["The force constants are from frozen waves at 8 distinct wavevectors, on a superlattice that is at least 9 Å across.", "The electrons are smeared by 0.15 eV, which weakens any anomaly that comes from the Fermi surface.", "On a superlattice under 10 Å across the displacements may be off by 5% or more, since it has few of the long waves on which they rest.", "The sums over the modes are given whether or not the crystal survives to each temperature, and leave out anharmonicity, thermal expansion and the electrons' part.", "The k-points can move a metal's low modes far: in our tests a denser mesh raised one by half in one metal, and made a large imaginary one real in another.", "An instability that the Fermi surface causes between the calculated wavevectors could be missed, as could a weak one to a uniform strain.", "The Debye temperature is that of a Debye spectrum with the same mean frequency, and can lie far from the usual one, which rests on the sound waves.", "The dispersion's lines are in the reciprocal axes of the conventional cell, and run from Γ up to the wave that doubles the primitive cell. A point with * is interpolated, which is least sure for the lowest branches, and can make a real mode imaginary. On a superlattice under 10 Å across, a low mode with * can be off by half or more, as one was in our test of HfVGe.", "Wavevectors q are in the reciprocal axes of the conventional cell."], "structure": {"cell": {"a": 6.587, "b": 7.306, "c": 4.761}, "sites": [["Ni", "4c", 0.1297, 0.25, 0.0559], ["Al", "4c", 0.4902, 0.25, 0.9159], ["Al", "8d", 0.1707, 0.5568, 0.8657]], "relaxed_in": "r²SCAN", "starting_structure": "a calculated one from the Materials Project"}, "values": {"has_imaginary_modes": false, "highest_frequency_cm-1": 422, "optical_frequencies_at_gamma_cm-1": [116, 136, 137, 142, 155, 158, 162, 178, 179, 181, 185, 202, 206, 207, 209, 222, 223, 224, 229, 238, 238, 247, 252, 257, 257, 274, 282, 286, 290, 291, 292, 294, 312, 317, 320, 331, 334, 334, 337, 357, 366, 386, 393, 398, 422], "frequencies_at_zone_boundary_cm-1": {"q = (0, 1/2, 0)": [91, 91, 101, 101, 146, 146, 147, 147, 150, 150, 162, 162, 174, 174, 181, 181, 218, 218, 222, 222, 224, 224, 229, 229, 240, 240, 271, 271, 276, 276, 277, 277, 299, 299, 310, 310, 326, 326, 329, 329, 343, 343, 351, 351, 393, 393, 412, 412], "q = (1/2, 0, 0)": [96, 96, 96, 96, 130, 130, 155, 155, 162, 162, 179, 179, 187, 187, 191, 191, 195, 195, 201, 201, 224, 224, 240, 240, 258, 258, 270, 270, 272, 272, 292, 292, 293, 293, 298, 298, 319, 319, 325, 325, 334, 334, 366, 366, 386, 386, 411, 411], "q = (1/2, 1/2, 0)": [112, 112, 112, 112, 133, 133, 133, 133, 171, 171, 171, 171, 190, 190, 190, 190, 211, 211, 211, 211, 225, 225, 225, 225, 254, 254, 254, 254, 276, 276, 276, 276, 303, 303, 303, 303, 329, 329, 329, 329, 344, 344, 344, 344, 403, 403, 403, 403], "q = (0, 0, 1/2)": [113, 113, 129, 129, 137, 137, 138, 138, 164, 164, 177, 177, 187, 187, 205, 205, 213, 213, 219, 219, 223, 223, 233, 233, 240, 240, 247, 247, 258, 258, 282, 282, 291, 291, 292, 292, 320, 320, 338, 338, 345, 345, 379, 379, 390, 390, 398, 398], "q = (1/2, 0, 1/2)": [114, 114, 122, 122, 129, 129, 166, 166, 171, 171, 178, 178, 184, 184, 194, 194, 200, 200, 208, 208, 228, 228, 229, 229, 248, 248, 264, 264, 266, 266, 280, 280, 280, 280, 305, 305, 309, 309, 345, 345, 348, 348, 376, 376, 391, 391, 396, 396], "q = (0, 1/2, 1/2)": [119, 119, 126, 126, 140, 140, 149, 149, 162, 162, 171, 171, 176, 176, 200, 200, 203, 203, 217, 217, 231, 231, 238, 238, 242, 242, 256, 256, 267, 267, 275, 275, 287, 287, 302, 302, 315, 315, 330, 330, 361, 361, 374, 374, 389, 389, 398, 398], "q = (1/2, 1/2, 1/2)": [121, 121, 121, 121, 150, 150, 150, 150, 162, 162, 162, 162, 183, 183, 183, 183, 212, 212, 212, 212, 225, 225, 225, 225, 256, 256, 256, 256, 268, 268, 268, 268, 294, 294, 294, 294, 329, 329, 329, 329, 368, 368, 368, 368, 394, 394, 394, 394]}, "dispersion_cm-1": {"(ζ, 0, 0)": {"ζ = 0": [0, 0, 0, 116, 136, 137, 142, 155, 158, 162, 178, 179, 181, 185, 202, 206, 207, 209, 222, 223, 224, 229, 238, 238, 247, 252, 257, 257, 274, 282, 286, 290, 291, 292, 294, 312, 317, 320, 331, 334, 334, 337, 357, 366, 386, 393, 398, 422], "ζ = 1/4*": [51, 52, 83, 113, 130, 133, 145, 149, 163, 170, 171, 175, 182, 193, 194, 199, 208, 209, 210, 217, 217, 226, 238, 246, 250, 253, 263, 263, 269, 278, 287, 290, 291, 294, 299, 307, 317, 321, 329, 329, 333, 334, 359, 374, 377, 395, 402, 419], "ζ = 1/2": [96, 96, 96, 96, 130, 130, 155, 155, 162, 162, 179, 179, 187, 187, 191, 191, 195, 195, 201, 201, 224, 224, 240, 240, 258, 258, 270, 270, 272, 272, 292, 292, 293, 293, 298, 298, 319, 319, 325, 325, 334, 334, 366, 366, 386, 386, 411, 411]}, "(0, ζ, 0)": {"ζ = 0": [0, 0, 0, 116, 136, 137, 142, 155, 158, 162, 178, 179, 181, 185, 202, 206, 207, 209, 222, 223, 224, 229, 238, 238, 247, 252, 257, 257, 274, 282, 286, 290, 291, 292, 294, 312, 317, 320, 331, 334, 334, 337, 357, 366, 386, 393, 398, 422], "ζ = 1/4*": [48, 53, 85, 125, 127, 138, 141, 144, 154, 157, 168, 178, 178, 182, 189, 207, 212, 218, 221, 222, 223, 226, 229, 233, 237, 253, 262, 264, 273, 277, 285, 285, 295, 297, 298, 317, 319, 322, 329, 334, 335, 341, 353, 361, 389, 394, 403, 419], "ζ = 1/2": [91, 91, 101, 101, 146, 146, 147, 147, 150, 150, 162, 162, 174, 174, 181, 181, 218, 218, 222, 222, 224, 224, 229, 229, 240, 240, 271, 271, 276, 276, 277, 277, 299, 299, 310, 310, 326, 326, 329, 329, 343, 343, 351, 351, 393, 393, 412, 412]}, "(0, 0, ζ)": {"ζ = 0": [0, 0, 0, 116, 136, 137, 142, 155, 158, 162, 178, 179, 181, 185, 202, 206, 207, 209, 222, 223, 224, 229, 238, 238, 247, 252, 257, 257, 274, 282, 286, 290, 291, 292, 294, 312, 317, 320, 331, 334, 334, 337, 357, 366, 386, 393, 398, 422], "ζ = 1/4*": [71, 76, 107, 119, 127, 134, 139, 151, 162, 165, 171, 177, 183, 191, 199, 206, 210, 219, 222, 224, 225, 230, 234, 234, 241, 246, 251, 254, 260, 260, 284, 287, 288, 301, 302, 310, 312, 318, 319, 339, 345, 354, 358, 367, 391, 394, 394, 414], "ζ = 1/2": [113, 113, 129, 129, 137, 137, 138, 138, 164, 164, 177, 177, 187, 187, 205, 205, 213, 213, 219, 219, 223, 223, 233, 233, 240, 240, 247, 247, 258, 258, 282, 282, 291, 291, 292, 292, 320, 320, 338, 338, 345, 345, 379, 379, 390, 390, 398, 398]}}, "density_of_states": {"bin_width_cm-1": 25, "percent_of_modes": [0, 0, 1, 2, 5, 8, 9, 9, 10, 10, 10, 9, 7, 7, 5, 6, 3]}, "mean_frequency_cm-1": 246, "mean_frequency_by_element_cm-1": {"Ni": 206, "Al": 259}, "debye_temperature_of_the_mean_frequency_K": 472, "widest_gap_cm-1": 0, "zero_point_energy_meV_per_atom": 45.7, "vibrational_free_energy_meV_per_atom": {"50 K": 46, "100 K": 44, "200 K": 33, "298 K": 13, "600 K": -90, "1000 K": -285}, "vibrational_entropy_J_per_K_mol_atoms": {"50 K": 0.9, "100 K": 5.2, "200 K": 15.7, "298 K": 24.0, "600 K": 40.3, "1000 K": 52.7}, "isochoric_heat_capacity_J_per_K_mol_atoms": {"50 K": 2.8, "100 K": 10.5, "200 K": 19.1, "298 K": 22.0, "600 K": 24.2, "1000 K": 24.7}, "isochoric_specific_heat_at_298_K_J_per_g_K": 0.63, "mean_on_site_force_constant_N_per_m": {"Ni": 165, "Al": 118}, "rms_displacement_along_one_axis_at_298_K_Å": {"Ni": 0.069, "Al": 0.084}, "rms_displacement_along_one_axis_at_0_K_Å": {"Ni": 0.04, "Al": 0.053}, "rms_displacement_by_axis_at_298_K_Å": {"Ni": {"a": 0.068, "b": 0.064, "c": 0.075}, "Al": {"a": 0.085, "b": 0.084, "c": 0.083}}}, "measured": ["Measured: standard entropy 110.7 J/(mol K) (orthorhombic, 298 K).", "Measured: standard entropy 110.7 J/(mol K), or 27.68 J/(K·mol of atoms) (orthorhombic, 298 K)."], "ground_state": {"method": "r²SCAN", "program": "dft", "energy_above_hull_meV_per_atom": 0, "magnetic_order": "none"}, "notes_on_the_results": {"notes": ["The zone's boundary is listed only where a wave doubles the cell. The softest mode there has 57% of its kinetic energy on Al and 43% on Ni, and moves the atoms mostly along a. Al moves furthest.", "The spectrum has no gap wider than 6 cm⁻¹."]}, "run_times": {"this_property": ["r²SCAN single point (16 atoms, 192 k-points): 13 s on 4 vCPUs (AMD EPYC).", "r²SCAN single point, 59 runs: from 15 s (16 atoms, 192 k-points) to 98 s (32 atoms, 96 k-points) on 16 vCPUs, summing to 39 min.", "phonopy, phonon spectrum and thermal properties from given force constants (16 atoms): 1 s on 4 vCPUs (Intel Xeon).", "phonopy, phonon density of states from given force constants (16 atoms): 2 s on 4 vCPUs (Intel Xeon).", "phonopy, phonon dispersion from given force constants (16 atoms): 1 s on 4 vCPUs (Intel Xeon).", "Together these used 10 vCPU-hours."]}}